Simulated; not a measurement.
{"film": "amorphous In–Ga oxide (In:Ga = 1:1)", "defect": "one or two trapped holes", "method": "Plane-wave PAW DFT in our DFT code, at the one k-point (¼, ¼, ¼) and at the film's own fixed lattice. r²SCAN found the structures, with the middle of a smooth cutoff at 330 eV in the searches and then at 540 eV. HSE06, DD-PBE0 and HISS are single points at those structures, at 510 eV. DD-PBE0 has 1/ε∞ = 0.275 of exact exchange, by the film's calculated ε∞, and HISS is a double range-separated hybrid. An even number of electrons was relaxed without spin, and then tested for a lower magnetic state in r²SCAN, but not in the hybrids. \"HSE06, relaxed\" is no single point, but has each structure converged again in HSE06. At each charge DFT relaxed starting structures about the site. Where a first round of those gave a form of the wanted sort, with an even number of electrons, a learned potential proposed more. The lowest form of that sort was taken, which needn't be the lowest in the cell. Where hops were searched, it then settled, step by step, into any lower minimum that it reaches with its charge kept, either over less than 0.2 eV or, if that minimum is no hop away, by a way no higher than its lowest hop. The film wasn't annealed about it. No atom comes or goes, and charge 0 is the perfect film. At +2 two O are bonded, as a peroxide. The first starts lay within about 3.5 Å of the chosen O, and were followed wherever they relaxed to. At +1 one hole is trapped, within 4.2 Å of the chosen O, and may lie on other atoms. A single hole counts as trapped if two atoms have at least 0.45 of its spin in r²SCAN, by Hirshfeld's moments. r²SCAN tends to spread a hole, and to distort the film too little about it. It may find none where a hybrid would, and the hybrids' single points may bind one too weakly. That, or a missed form, would make the correlation energy U too low. So a hole was also relaxed in HSE06 directly, with the metals pushed back from one O near the defect, and the spin set there. It began from r²SCAN's lowest minimum, or from the form with no hole, and r²SCAN's starts may include its result. In \"HSE06, relaxed\", levels and comparisons between sites take the lower of the two forms, unless that hole went over 4.2 Å away. Where it's over 0.1 eV the lower, those comparisons leave out the other methods' values that involve this charge, as a film's means always do. They leave out those values in every method where HSE06's hole didn't stay at the defect, and r²SCAN's lies over 0.2 eV above one that spread or went elsewhere. A formation energy has the Fermi level at the same method's conduction edge and has Kumagai and Oba's correction for a charge's images. A level (q/q′) is the Fermi level at which those charges' lowest forms tie. Unless they say otherwise, levels are counted from the same method's conduction edge in the perfect cell, with its atoms at rest, so a positive one is in the band. The valence edge is that cell's highest filled level, and a level under it means that the holes would rather be in the band. Two charges' forms may lie at different places, and what is calculated from both then includes the energy of that move. A site that has no such form, as one that traps nothing, has no value. Two sites that lead to one form count once. Each quantity is over the sites that have it in all the methods shown, if there are at least four, and a method that lacks over a fifth of its sites isn't shown. Any groups are by the metals about the defect's anion, or for a level or a filling about the O that was taken out.", "film's_making": "The film is modelled by 8 cubic, periodic and stoichiometric cells of 180 atoms, with no surface and no hydrogen of their own. A learned potential cooled each from a melt, at 10 K/ps from 1,900 to 700 K, at no pressure. r²SCAN relaxed the cells to zero pressure, though a cube keeps a shear stress of about 1 GPa, and aged them: it put a vacancy (neutral, and +2) or a proton at each O, or a hydride beside each metal atom, relaxed, undid that and relaxed again, and kept any form that was over 0.04 eV lower with no O–O or metal–metal bond. A wider search can still find lower ones. A sputtered or ALD film isn't made so, and its structure may differ.", "known_errors": {"levels": "At 30 sites of ten such defects in three compositions, r²SCAN's search was repeated with up to twice the starts and other random shakes. Of their 55 forms, 51 kept their energy within 0.05 eV. The other four differed by 0.3 to 0.5 eV (20 to 35% of r²SCAN's mean gap), two each way, so a search can miss a lower form. In cells four times as large, relaxed again in r²SCAN at the lower cutoff and with no new search, 55 formation energies moved by 0.13 eV, and 39 levels by 0.12 (root mean squares; both about 9% of that gap). Those of charged added O, of two holes and of two trapped electrons moved by up to 0.5. One lone hole spread further there. At the same structures, 16 r²SCAN levels differed in VASP by 0.04 eV, and 47 formation energies by 0.08 (root mean squares; 3 and 6% of that gap). From each method's conduction edge, 27 two-electron levels of added O, and of N, F or Cl in an O's place, lay on average 0.60 eV higher in r²SCAN than in the RPA with G₀W₀'s edge, and 0.42 higher in HSE06 (20 and 14% of G₀W₀'s gap). DD-PBE0's and HISS's differed from the RPA's by 2 and 4% of it (root mean squares)."}, "lab_check": {"levels": "No energy or level of this defect in an amorphous film was compared with a measurement, so those and their trends with composition are unchecked. We found no sound measured energy of a peroxide of In, Ga or Zn. In crystals, the enthalpies of making Li₂O₂, SrO₂ and BaO₂ from their metals' oxides and O₂ were compared with measured ones, at 298 K and with r²SCAN's harmonic modes. HSE06's were too high by 0.29 eV for each added O (a root mean square; 49% of their size), which misses our bar of 0.2 eV, DD-PBE0's by 49%, HISS's by 41% and r²SCAN's by 27%. HSE06's changes between metals were off by 17% of the measured changes, within our bar of 50%. In crystalline β-Ga₂O₃ a spin resonance is put down to a hole that traps itself on one O, though that is disputed. r²SCAN's search found none there, which is a miss. HSE06's direct relaxation was added after that, and so doesn't count, but traps one, with its level 0.14 eV (3% of the gap) over the valence edge. HSE06's gap of amorphous InGaZnO₄ is 21% under measured ones, and DD-PBE0's and HISS's are 8 to 9% over."}, "density_g/cm³": 6.02, "sites": "8 in 8 cells, each an O that was chosen for having the largest share of its cell's highest filled level in r²SCAN", "of_which_are_in_a_lower_form_of_their_cell,_to_which_the_defect_led,_and_needn't_be_typical": 1, "mean_gap_eV": {"r²SCAN": 1.61, "HSE06": 2.65, "DD-PBE0": 3.59, "HISS": 3.62, "HSE06, relaxed": 2.71}, "sites_with_a_form_from_r²SCAN's_search,_by_charge": {"+2": 8, "+1": 8}, "the level (+2/0) from the conduction edge, in eV": {"sites": 8, "mean": {"r²SCAN": -1.42, "HSE06": -1.6, "DD-PBE0": -2.01, "HISS": -2.08, "HSE06, relaxed": -1.63}, "standard_deviation": {"r²SCAN": 0.26, "HSE06": 0.26, "DD-PBE0": 0.26, "HISS": 0.29, "HSE06, relaxed": 0.26}, "least": {"r²SCAN": -1.77, "HSE06": -1.94, "DD-PBE0": -2.35, "HISS": -2.42, "HSE06, relaxed": -1.98}, "most": {"r²SCAN": -0.96, "HSE06": -1.14, "DD-PBE0": -1.56, "HISS": -1.64, "HSE06, relaxed": -1.18}}, "the level (+2/+1) from the conduction edge, in eV": {"sites": 8, "mean": {"HSE06, relaxed": -1.37}, "standard_deviation": {"HSE06, relaxed": 0.39}, "least": {"HSE06, relaxed": -1.86}, "most": {"HSE06, relaxed": -0.78}}, "the level (+1/0) from the conduction edge, in eV": {"sites": 8, "mean": {"HSE06, relaxed": -1.89}, "standard_deviation": {"HSE06, relaxed": 0.2}, "least": {"HSE06, relaxed": -2.16}, "most": {"HSE06, relaxed": -1.58}}, "the level (+2/0) over the valence edge, in eV": {"sites": 8, "mean": {"r²SCAN": 0.2, "HSE06": 1.06, "DD-PBE0": 1.58, "HISS": 1.54, "HSE06, relaxed": 1.08}, "standard_deviation": {"r²SCAN": 0.21, "HSE06": 0.2, "DD-PBE0": 0.2, "HISS": 0.23, "HSE06, relaxed": 0.2}, "least": {"r²SCAN": -0.02, "HSE06": 0.87, "DD-PBE0": 1.4, "HISS": 1.34, "HSE06, relaxed": 0.91}, "most": {"r²SCAN": 0.65, "HSE06": 1.45, "DD-PBE0": 1.97, "HISS": 1.92, "HSE06, relaxed": 1.47}}, "the level (+2/+1) over the valence edge, in eV": {"sites": 8, "mean": {"HSE06, relaxed": 1.34}, "standard_deviation": {"HSE06, relaxed": 0.35}, "least": {"HSE06, relaxed": 0.96}, "most": {"HSE06, relaxed": 1.87}}, "the level (+1/0) over the valence edge, in eV": {"sites": 8, "mean": {"HSE06, relaxed": 0.82}, "standard_deviation": {"HSE06, relaxed": 0.14}, "least": {"HSE06, relaxed": 0.66}, "most": {"HSE06, relaxed": 1.07}}, "the correlation energy U, which is the second electron's level less the first's, in eV": {"sites": 8, "mean": {"HSE06, relaxed": -0.52}, "standard_deviation": {"HSE06, relaxed": 0.35}, "least": {"HSE06, relaxed": -1.16}, "most": {"HSE06, relaxed": -0.1}}, "the formation energy at charge +2, in eV": {"sites": 8, "mean": {"r²SCAN": 2.83, "HSE06": 3.19, "DD-PBE0": 4.02, "HISS": 4.17, "HSE06, relaxed": 3.25}, "standard_deviation": {"r²SCAN": 0.52, "HSE06": 0.52, "DD-PBE0": 0.53, "HISS": 0.57, "HSE06, relaxed": 0.51}, "least": {"r²SCAN": 1.91, "HSE06": 2.29, "DD-PBE0": 3.12, "HISS": 3.28, "HSE06, relaxed": 2.37}, "most": {"r²SCAN": 3.54, "HSE06": 3.88, "DD-PBE0": 4.71, "HISS": 4.83, "HSE06, relaxed": 3.96}}, "the formation energy at charge +1, in eV": {"sites": 8, "mean": {"HSE06, relaxed": 1.89}, "standard_deviation": {"HSE06, relaxed": 0.2}, "least": {"HSE06, relaxed": 1.58}, "most": {"HSE06, relaxed": 2.16}}}